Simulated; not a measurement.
{"formula": "Zn4Te3Se", "space_group": "P-43m", "property": "barrier to an ion's migration", "of": {"ion": "Zn", "charge": 2, "mechanism": "interstitial", "path": "the easiest"}, "method": {"name": "r²SCAN+rVV10 in a supercell, on paths from nudged elastic bands in the learned potential PET-MAD", "program": "The DFT code, with UPET 0.3.1 and ASE 3.30 for the paths", "known_error": "For insulators' own interstitials we have compared only four barriers with measurements, and plain r²SCAN was 0.2 to 0.4 eV too low for F in three fluorites, and 0.06 for Ag in AgBr."}, "notes": ["The barrier is the least energy, above the lowest form of one isolated interstitial, at which the hops that were found join into an endless path. The energy to make the interstitial, its binding to other defects, and zero-point motion are left out.", "The supercell has 64 atoms and repeats every 11.9 Å, with the crystal's lattice held. The interstitial is made by adding Zn²⁺, against a uniform background charge, so no polaron goes with it.", "The potential's own values and the hops' lengths come from structures that the learned potential PET-MAD relaxed and DFT didn't. The potential was trained on r²SCAN, and has no notion of charge.", "Fixed settings of the search for hops, unless a run says otherwise: BFGS relaxes the defect's forms to 0.015 eV/Å or for 150 steps, whichever comes first. A band starts with 5 to 9 images between its ends, and has springs of 1 eV/Å² and the improved tangent. FIRE moves it to 0.3 eV/Å or for 25 steps, and then, with its top image climbing and looser limits for the others, to 0.04 eV/Å or for 80 steps. A band that passes a resting place is split there. A top image that hasn't settled is then moved on its own, by BFGS. A hop is given up if its ends relax to other places, if over 0.12 eV/Å is left on its top image, or if an atom jumps over 2.2 Å between images. In a larger cell BFGS relaxes each form and saddle to 0.01 eV/Å or for 110 steps, with a saddle kept from moving along its band. Any band still running 120 minutes into the search is stopped, and so is any relaxation at 180 minutes.", "Fixed settings of DFT's correction of a hop: it takes up to 10 quasi-Newton steps, which start from the potential's force constants and move no atom over 0.2 Å. They end once the next is predicted to change the energy by under 0.02 eV, or 0.06 after the last that is allowed, and that change is added. A saddle whose first forces reach 0.15 eV/Å (rms) is also tested by a step off it, if any step is left.", "The values leave out spin–orbit coupling.", "The remaining notes are on the crystal's structure and ground state.", "The gap in r²SCAN+rVV10 is typically 20 to 30% too narrow, by our tests.", "With spin–orbit coupling a gap in r²SCAN+rVV10 is usually too narrow, so it needn't be nearer the real one than the gap without."], "caution": "Some of these results are doubtful; see the notes after them.", "structure": {"cell": {"a": 5.974}, "sites": [["Zn", "4e", 0.2406, 0.2406, 0.2406], ["Te", "3c", 0, 0.5, 0.5], ["Se", "1a", 0, 0, 0]], "relaxed_in": "r²SCAN+rVV10", "starting_structure": "an ordered model of a disordered alloy, made by putting other elements into a structure from the Materials Project or the Crystallography Open Database and relaxing it with the learned potential PET-OMat"}, "values": {"barrier_eV": 0.5, "path_crosses_the_crystal": "in all three directions", "hops_calculated_in_DFT": [{"between": "form B and form C", "length_Å": 2.56, "direction": "along ⟨111⟩", "saddle_above_the_lowest_form_eV": 0.5}, {"between": "form A and form C", "atoms_move_by_Å": [2.68, 2.54], "saddle_above_the_lowest_form_eV": 0.56}], "energy_above_the_lowest_form_eV": {"form B": 0.0, "form A": 0.09, "form C": 0.5}, "by_the_learned_potential_alone": {"barrier_without_size_correction_eV": 0.52, "energies_along_the_limiting_hop_without_size_correction_eV": [0.06, 0.21, 0.44, 0.52, 0.46, 0.3, 0.19], "limiting_hop_bows_by_Å": 0.0}}, "ground_state": {"method": "r²SCAN+rVV10", "program": "dft", "energy_above_hull_meV_per_atom": 18, "magnetic_order": "none"}, "notes_on_the_results": {"notes": ["As the potential relaxes it in this supercell, without DFT, the interstitial can rest in several forms. Form A is at (0.50, 0.50, 0.50), with 6 Te at 3.01 Å and 4 Zn at 2.79 Å. Form B, which is 0.06 eV higher, is at (0.25, 0.25, 0.75), with 1 Se at 2.53 Å and 3 Te at 2.67 Å. Form C, which is 0.19 eV higher, is at (0.00, 0.00, 0.50), with 2 Se at 3.02 Å, 4 Te at 3.05 Å and 4 Zn at 2.64 Å.", "The limiting hop runs uphill nearly all the way, so the barrier is the interstitial's own energy at its upper end, from which it has next to no barrier against falling back.", "The barrier isn't corrected for the strain between the defect and its periodic copies, which is often worth 0.1 eV. The potential's correction, from a cell of 256 atoms (20.7 Å), wasn't applied, since the potential is too far from r²SCAN+rVV10 here.", "Where the potential has the limiting hop's saddle, the moving Zn has 1 Se at 2.52 Å and 2 Te at 2.72 Å (of the other atoms the nearest is Zn, at 2.64 Å). If its nearest Se at the saddle had stayed where it is in the perfect crystal, it would be 2.57 Å away.", "On the potential's interstitial and saddle, r²SCAN+rVV10 found forces of 0.08 eV/Å (rms). Relaxing them in r²SCAN+rVV10 moved atoms by up to 0.60 Å. That took 1 step for the interstitial and 5 steps for the saddle.", "In the supercell the potential has 0.52 eV for the saddle that limits its own easiest path, and on the same structures, with no atom moved, a second potential, PET-OMat, has 0.68 eV.", "The search follows a limited number of forms and hops, and can miss a lower path. Of 4 candidate hops, 3 were followed to a saddle."]}, "run_times": {"this_property": ["The learned potential PET-MAD, relaxations and nudged elastic bands for an interstitial's hops (65 atoms, at least 3 paths, minima and saddles relaxed again with 257 atoms): 1.9 min on 16 vCPUs (AMD EPYC).", "The learned potential PET-MAD, finite-difference Hessian to precondition DFT's steps, 5 runs (65 atoms): 69 to 83 s each on 4 vCPUs (AMD EPYC), summing to 6.3 min.", "r²SCAN+rVV10 single point, 17 runs (65 atoms, 1 k-point, charged cell): 26 to 48 s each on 4 vCPUs (AMD EPYC), summing to 12 min.", "Together these used 1.7 vCPU-hours."]}}